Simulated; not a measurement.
{"formula": "BeCdSn2P4", "space_group": "I-4", "property": "dielectric response", "method": {"name": "r²SCAN perturbation theory, at 0 K", "program": "dft", "known_error": "In our tests against measurements, in r²SCAN, electronic permittivities of main-group and closed-shell compounds were typically 4% too high (65 crystals), and static ones under 20 were 4% off (85, mostly measured at room temperature)."}, "notes": ["In our tests on crystals that have gaps under 1.5 eV and no Pb or Bi, the electronic permittivity was up to 40% off.", "The indices and the reflectance, at normal incidence, hold well below the gap and above the vibrations, and the polarisability is by Clausius and Mossotti's relation. A single permittivity is a mean over directions, and the single index and the reflectance follow from the mean electronic permittivity. The principal indices are listed lowest first, and the birefringence is their spread.", "Tensors have x along a and y in the plane of a and b, and a Born tensor is that of the atom at its site's listed position, with a row for each direction of the field. An element's sites are numbered in the structure's order.", "The listed frequencies are harmonic, at Γ and transverse, with each degenerate set given once. Stability away from Γ wasn't calculated.", "The static permittivity is for a cell that keeps its shape, so it leaves out any part from a piezoelectric strain.", "The values leave out spin–orbit coupling.", "The remaining notes are on the crystal's structure and ground state.", "The gap in r²SCAN is typically 20 to 30% too narrow, by our tests."], "caution": "Some of these results are doubtful; see the notes after them.", "structure": {"cell": {"a": 5.638, "c": 11.347}, "sites": [["Be", "2a", 0, 0, 0], ["Cd", "2c", 0, 0.5, 0.25], ["Sn", "2b", 0, 0, 0.5], ["Sn", "2d", 0, 0.5, 0.75], ["P", "8g", 0.2232, 0.2279, 0.8858]], "relaxed_in": "r²SCAN", "starting_structure": "a calculated one from the Open Quantum Materials Database"}, "values": {"static_permittivity": 12.7, "electronic_permittivity": 10.3, "ionic_permittivity": 2.38, "refractive_index": 3.22, "principal_refractive_indices": [3.212, 3.212, 3.221], "birefringence": 0.009, "reflectance_below_the_gap": 0.276, "electronic_polarisability_Å3_per_formula_unit": 32.6, "static_permittivity_tensor": [[12.7, 0, 0], [0, 12.7, 0], [0, 0, 12.8]], "electronic_permittivity_tensor": [[10.3, 0, 0], [0, 10.3, 0], [0, 0, 10.4]], "born_charges_e": [{"site": "Be", "mean": 1.42, "tensor": [[1.52, -0.23, 0], [0.23, 1.52, 0], [0, 0, 1.21]]}, {"site": "Cd", "mean": 1.86, "tensor": [[1.83, 0.23, 0], [-0.23, 1.83, 0], [0, 0, 1.92]]}, {"site": "Sn1", "mean": 2.67, "tensor": [[2.73, 0.24, 0], [-0.24, 2.73, 0], [0, 0, 2.54]]}, {"site": "Sn2", "mean": 2.56, "tensor": [[2.38, -0.57, 0], [0.57, 2.38, 0], [0, 0, 2.93]]}, {"site": "P", "mean": -2.13, "tensor": [[-2.26, -0.06, 0.08], [-0.22, -1.97, 0.12], [0.13, -0.06, -2.15]]}], "infrared_active_frequencies_cm-1": [82, 88, 117, 131, 248, 255, 305, 321, 332, 360, 478, 517], "permittivity_that_each_adds": [0.05, 0.01, 0.09, 0.07, 0.46, 0.42, 0.32, 0.17, 0.22, 0.02, 0.42, 0.13], "other_optical_frequencies_cm-1": [291, 304, 336], "highest_polar_longitudinal_frequency_cm-1": 528}, "ground_state": {"method": "r²SCAN", "program": "dft", "energy_above_hull_meV_per_atom": 28, "magnetic_order": "none"}, "notes_on_the_results": {"notes": ["The k-mesh may be coarse for the vibrations. It wasn't refined further, since a small error in their forces would change the static permittivity by under 4%.", "The least direct gap is only 1.18 eV in r²SCAN, whose gaps are usually too narrow, so the electronic permittivity and the figures that follow from it may be too large. In our tests r²SCAN's ε∞ was 7% above measurement in GaAs, but 29% in Cu₂O, whose band edge has d states.", "Of the 2.38 that the ions add to the mean permittivity, 0.46 comes from the vibration at 248 cm⁻¹ (kinetic energy 60% P, 18% Sn and 13% Be), 0.42 from that at 478 cm⁻¹ (82% Be and 18% P) and 0.42 from that at 255 cm⁻¹ (55% P, 21% Sn and 14% Cd). The polar vibrations' mean frequency, weighted by what each adds and taken over inverse squares, is 261 cm⁻¹. That leaves out those under 117 cm⁻¹, which together add only 0.06.", "The lowest optical vibration's kinetic energy is 43% Sn, 39% Cd and 16% P, and the highest one's 82% Be and 18% P."]}, "run_times": {"this_property": ["r²SCAN DFPT Γ-point phonons, permittivity and Born charges with their ground state (8 atoms, 128 k-points, 432-point k-mesh for the density and further k-points of its own for the field's response): 75 s on 16 vCPUs (AMD EPYC)."]}}